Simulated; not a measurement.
{"formula": "Cs3Tl2InCl6", "space_group": "C2/m", "property": "electric field gradients and quadrupole couplings", "method": {"name": "r²SCAN+rVV10", "program": "dft", "known_error": "In our tests on 74 crystals, 83 quadrupole couplings of various elements lay typically 10% from the measured ones, and within 25% four times in five, though small ones can be far off."}, "notes": ["The gradients are for atoms at rest. Vzz is the tensor's principal value of largest size. A coupling is the size of eQVzz/h, for the isotope's tabulated quadrupole moment Q (Stone, IAEA, INDC(NDS)-0833, 2021). A site's number counts its element's sites in the structure's order.", "Spin–orbit coupling is left out, which can move the gradients at and beside Tl and In. In our tests it moved some heavy elements' by next to nothing, and Bi's in Bi₂Se₃ by over half.", "We haven't compared a gradient at Tl with measurement, so the known error doesn't cover it.", "The remaining notes are on the crystal's structure and ground state.", "Without spin–orbit coupling, the gap in r²SCAN+rVV10 of a halide of Tl or Pb is typically about 10% too narrow.", "With spin–orbit coupling a gap in r²SCAN+rVV10 is usually too narrow, so it needn't be nearer the real one than the gap without."], "values": {"sites": {"Cs1": {"Vzz_1e21_V_per_m2": -3.54, "asymmetry": 0.02, "isotope": "133Cs", "quadrupole_coupling_size_MHz": 0.294, "highest_NQR_line_MHz": 0.063}, "Cs2": {"Vzz_1e21_V_per_m2": -3.53, "asymmetry": 0.01, "isotope": "133Cs", "quadrupole_coupling_size_MHz": 0.293, "highest_NQR_line_MHz": 0.063}, "Tl": {"Vzz_1e21_V_per_m2": 3.29, "asymmetry": 0.0}, "In": {"Vzz_1e21_V_per_m2": 1.12, "asymmetry": 0.0, "isotope": "115In", "quadrupole_coupling_size_MHz": 20.8, "highest_NQR_line_MHz": 3.47}, "Cl1": {"Vzz_1e21_V_per_m2": -0.29, "asymmetry": 0.62, "Vzz_axis": "at 72° to its shortest bond (to In)", "isotope": "35Cl", "quadrupole_coupling_size_MHz": 0.582, "highest_NQR_line_MHz": 0.31}, "Cl2": {"Vzz_1e21_V_per_m2": -0.29, "asymmetry": 0.65, "Vzz_axis": "at 73° to its shortest bond (to In)", "isotope": "35Cl", "quadrupole_coupling_size_MHz": 0.568, "highest_NQR_line_MHz": 0.303}}}, "structure": {"cell": {"a": 8.164, "b": 14.141, "c": 8.044, "beta": 109.77}, "sites": [["Cs", "2a", 0, 0, 0], ["Cs", "4g", 0, 0.3333, 0], ["Tl", "4h", 0, 0.1667, 0.5], ["In", "2d", 0, 0.5, 0.5], ["Cl", "4i", 0.2429, 0, 0.7267], ["Cl", "8j", 0.2419, 0.3337, 0.7267]], "relaxed_in": "r²SCAN+rVV10", "starting_structure": "a calculated one from the Alexandria database"}, "ground_state": {"method": "r²SCAN+rVV10", "program": "dft", "energy_above_hull_meV_per_atom": 76, "magnetic_order": "none"}, "notes_on_the_results": {"notes": ["By Löwdin's projections, Cl1's p orbital along the axis of Vzz holds 1.82 electrons, and the two across it 1.82 each on average; Cl2's p orbital along the axis of Vzz holds 1.82 electrons, and the two across it 1.82 each on average. These counts move charge from anions to cations, so they compare only between sites with like neighbours, and to about 0.03 electron. In our tests an imbalance of under 0.2 electron followed the gradient poorly."]}, "run_times": {"this_property": ["r²SCAN+rVV10 single point with electric field gradients (12 atoms, 96 k-points): 12 s on 16 vCPUs (Intel Xeon).", "r²SCAN+rVV10 single point (12 atoms, 96 k-points): 16 s on 16 vCPUs (Intel Xeon).", "Together these used 7.5 vCPU-minutes."]}}